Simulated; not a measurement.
{"formula": "SrAu2Ga2Sn", "space_group": "P-3m1", "property": "electric field gradients and quadrupole couplings", "method": {"name": "r²SCAN", "program": "dft", "known_error": "These runs use's own PAW data, which differ from the ground state's."}, "notes": ["The gradients are for atoms at rest. Vzz is the tensor's principal value of largest size. A coupling is the size of eQVzz/h, for the isotope's tabulated quadrupole moment Q (Stone, IAEA, INDC(NDS)-0833, 2021).", "Spin–orbit coupling is left out, which can move the gradients at and beside Au and Sn. In our tests it moved some heavy elements' by next to nothing, and Bi's in Bi₂Se₃ by over half.", "The remaining notes are on the crystal's structure and ground state.", "r²SCAN puts grey tin, the reference for Sn, about 0.1 eV per atom too far below white tin, the metal (against the real difference in Mehl et al., arXiv:2010.07168). So a metal's formation energy can be about 0.1 eV too high for each Sn atom, as our fit to measured intermetallics also finds, with a wide scatter. That changes its energy above the hull only where elemental Sn is a competing phase."], "caution": "Some of these results are doubtful; see the notes after them.", "structure": {"cell": {"a": 4.5, "c": 7.745}, "sites": [["Sr", "1a", 0, 0, 0], ["Au", "2d", "1/3", "2/3", 0.2911], ["Ga", "2d", "1/3", "2/3", 0.7346], ["Sn", "1b", 0, 0, 0.5]], "relaxed_in": "r²SCAN", "starting_structure": "a calculated one from the Alexandria database"}, "values": {"sites": {"Sr": {"Vzz_1e21_V_per_m2": 0.41, "asymmetry": 0.0, "isotope": "87Sr", "quadrupole_coupling_size_MHz": 3.04, "highest_NQR_line_MHz": 0.507}, "Au": {"Vzz_1e21_V_per_m2": 15.1, "asymmetry": 0.0, "Vzz_axis": "along c", "isotope": "197Au", "quadrupole_coupling_size_MHz": 200, "highest_NQR_line_MHz": 100}, "Ga": {"Vzz_1e21_V_per_m2": 9.97, "asymmetry": 0.0, "isotope": "69Ga", "quadrupole_coupling_size_MHz": 41.2, "highest_NQR_line_MHz": 20.6}, "Sn": {"Vzz_1e21_V_per_m2": null}}}, "ground_state": {"method": "r²SCAN", "program": "dft", "energy_above_hull_meV_per_atom": 112, "magnetic_order": "none"}, "notes_on_the_results": {"notes": ["In 10²¹ V/m², Vzz comes out as −0.51 (asymmetry 0.00) at Sn. That isn't given as a value, since it changes much with the k-points.", "By Löwdin's projections in the DFT code, Au's d orbitals hold 9.60 electrons, and dxy + dx²−y² − (dxz + dyz)/2 − dz² is −0.07, with z along the axis of Vzz. These counts move charge from anions to cations, so they compare only between sites with like neighbours, and to about 0.03 electron. A positive imbalance makes Vzz more positive, but uneven p orbitals, which aren't counted, often outweigh it.", "The gradient at Au is less sure than the known error says. Those of linear gold(I) were 11 to 38% too small, and those of square-planar gold(III) up to 1.9 mm/s off, most of all where the measured one is near zero.", "At Sr and Ga, a coarser mesh of k-points may change the gradient by up to a quarter, or by 0.04 × 10²¹ V/m² where it is small."]}, "run_times": {"this_property": ["r²SCAN single point with electric field gradients (6 atoms, 3,564 k-points): 96 s on 4 vCPUs (Intel Xeon).", "r²SCAN single point with electric field gradients on a coarser k-mesh as a check (6 atoms, 1,728 k-points): 22 s on 4 vCPUs (Intel Xeon).", "r²SCAN single point (6 atoms, 847 k-points): 13 s on 4 vCPUs (AMD EPYC).", "Together these used 8.7 vCPU-minutes."]}}